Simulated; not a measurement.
{"formula": "MnAl2(PO4)2(OH)2·8H2O", "space_group": "P-1", "property": "surface energy and band edges", "of": {"face": "(0 1 0)", "terminations": ["half a plane of H, with H at 0.12 Å, O (out of OH) at 0.59 Å, O (out of O2H) at 0.80 Å and O at 2.09 Å beneath it as cut", "OH (out of O2H), with H (out of OH) at 0.20 Å, H at 0.32 Å, half a plane of H at 0.81 Å and O at 1.03 Å beneath it as cut"]}, "method": {"name": "r²SCAN+U (U = 1.7 eV on Mn) on a slab", "program": "dft"}, "notes": ["The cut isn't flat, but goes round some atoms.", "The cut breaks 3.8 Al–O (1.88 to 1.89 Å) bonds per nm², besides 9.4 H···O (1.66 to 2.19 Å) hydrogen bonds, for the two new faces together.", "The slab's two sides differ, so its energy and stress are their means, and any pair of numbers is in the order of the terminations.", "With a U, the d or f electrons at a face may have several states, and no other was sought.", "The slab is bare and stoichiometric. A learned potential (PET-OMat) chose its cut.", "The remaining notes are on the crystal's structure and ground state.", "In our tests on oxides of divalent Mn or Ni, the gap in r²SCAN with a U was mostly too narrow, by up to 1.8 eV.", "r²SCAN+U can choose the wrong magnetic order, or give one to a crystal that really has none."], "caution": "Some of these results are doubtful; see the notes after them.", "structure": {"cell": {"a": 5.234, "b": 6.934, "c": 10.328, "alpha": 96.74, "beta": 101.66, "gamma": 110.38}, "sites": [["Mn", "1a", 0, 0, 0], ["Al", "1f", 0.5, 0, 0.5], ["Al", "1h", 0.5, 0.5, 0.5], ["H", "2i", 0.0855, 0.6537, 0.813], ["H", "2i", 0.09, 0.5769, 0.264], ["H", "2i", 0.1682, 0.6726, 0.5116], ["H", "2i", 0.1941, 0.4059, 0.9505], ["H", "2i", 0.3158, 0.4951, 0.72], ["H", "2i", 0.3055, 0.9306, 0.2064], ["H", "2i", 0.3247, 0.4239, 0.1029], ["H", "2i", 0.3901, 0.3022, 0.6712], ["H", "2i", 0.463, 0.0153, 0.8713], ["P", "2i", 0.0123, 0.9222, 0.6636], ["O", "2i", 0.0848, 0.51, 0.8026], ["O", "2i", 0.0937, 0.905, 0.8123], ["O", "2i", 0.129, 0.2988, 0.4274], ["O", "2i", 0.1872, 0.9579, 0.352], ["O", "2i", 0.2609, 0.331, 0.0155], ["O", "2i", 0.2856, 0.0439, 0.6244], ["O", "2i", 0.3317, 0.9225, 0.1147], ["O", "2i", 0.3559, 0.7095, 0.497], ["O", "2i", 0.4574, 0.4582, 0.682]], "relaxed_in": "r²SCAN+U (U = 1.7 eV on Mn)", "starting_structure": "a calculated one from the Materials Project", "slab": {"atoms": 123, "thickness_A": 19.1, "surface_cell": {"a": 5.23, "b": 10.33, "gamma": 78.3}}}, "values": {"mean_surface_energy_J_per_m2": null, "ionisation_energy_eV": null, "electron_affinity_eV": null}, "ground_state": {"method": "r²SCAN+U", "program": "dft", "energy_above_hull_meV_per_atom": 1, "magnetic_order": "ferromagnetic", "kind_of_order_is_decided_in_this_method": false}, "notes_on_the_results": {"notes": ["As cut, the slab has an electric field inside, from a polar cut or from charge that passes between its sides, and it wasn't relaxed. Another termination of this face needn't have one. Such a field tilts a slab's levels, and makes its energy depend on its thickness. So its figures are unreliable, and none is given as a value.", "The remaining notes are on the crystal's structure and ground state.", "The magnetic order is undecided, since the lowest states are too close to rank with confidence.", "The gap depends on the order: in r²SCAN+U and on the same k-points, another state, with opposed spins and no net moment, has a gap that is 0.07 eV wider."], "on_the_method": {"known_error": "None applies, since it gives no value."}}, "run_times": {"this_property": ["The learned potential PET-OMat, first guess at the structure, which DFT may not use (41 atoms): 15 s on 4 vCPUs (AMD EPYC).", "The learned potential PET-OMat, screening and relaxations of candidate slabs, 7 runs: from 13 s (at most 96 atoms) to 18 min (at most 200 atoms, 10 faces) on 16 vCPUs, summing to 46 min.", "r²SCAN+U relaxation in a fixed cell, 8 runs (spin-polarised, cell with vacuum): from 2.7 min (246 atoms, 6 k-points, 8 steps) to 9.8 min (205 atoms, 6 k-points, 18 steps) on 16 vCPUs, summing to 49 min.", "r²SCAN+U single point, 23 runs (spin-polarised): from 15 s (41 atoms, 42 k-points) to 26 min (123 atoms, 55 k-points, cell with vacuum) on 16 vCPUs (Intel Xeon), summing to 2.1 h.", "r²SCAN+U single point with band energies, 5 runs (spin-polarised): from 15 s (41 atoms, 18 k-points, bands at 1 k-point) to 23 min (123 atoms, 55 k-points, bands at 22 k-points, cell with vacuum) on 16 vCPUs (Intel Xeon), summing to 40 min.", "HSE06 single point with band energies (41 atoms, 18 k-points, bands at 1 k-point, spin-polarised): 58 s on 16 vCPUs (Intel Xeon).", "HSE06 single point, 2 runs (spin-polarised, cell with vacuum): 4.4 min (164 atoms, 2 k-points) and 5.3 min (82 atoms, 8 k-points) on 16 vCPUs (Intel Xeon).", "Together these used 72 vCPU-hours.", "These runs were for 6 cuts of its faces together."]}}